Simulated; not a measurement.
{"formula": "La2Ir3PdSn4", "space_group": "P-4m2", "property": "plasma frequency and Fermi velocity", "method": {"name": "r²SCAN", "program": "The DFT code and BoltzTraP2 26.3.1", "known_error": "In our tests on 28 metals, its plasma frequencies missed the measured ones by 13% in the median and were mostly too high, most of all in the magnets Fe and FeSn, at 1.7 and 2.6 times the measured."}, "notes": ["BoltzTraP2 interpolated the bands from 228 irreducible k-points. The sums over the Fermi surface are at 300 K, without spin–orbit coupling. The plasma frequency is Drude's, unscreened. All electrons are taken to have one mean free path λ, which isn't calculated. Correlations that make electrons heavier are left out."], "values": {"plasma_frequency_eV": 3.77, "rms_fermi_velocity_1e5_m_per_s": 4.47, "resistivity_times_mean_free_path_1e-16_ohm_m2": 16.3, "lowest_plasma_frequency_eV": 2.15, "highest_plasma_frequency_eV": 4.36, "resistivity_times_mean_free_path_along_best_axis_1e-16_ohm_m2": 12.5, "resistivity_times_mean_free_path_along_worst_axis_1e-16_ohm_m2": 42.2}, "structure": {"cell": {"a": 4.562, "c": 10.675}, "sites": [["La", "2g", 0, 0.5, 0.2521], ["Ir", "1a", 0, 0, 0], ["Ir", "2g", 0, 0.5, 0.6308], ["Pd", "1b", 0.5, 0.5, 0], ["Sn", "1c", 0.5, 0.5, 0.5], ["Sn", "1d", 0, 0, 0.5], ["Sn", "2g", 0, 0.5, 0.8728]], "relaxed_in": "r²SCAN", "starting_structure": "a calculated one from the Alexandria database"}, "ground_state": {"method": "r²SCAN", "program": "dft", "energy_above_hull_meV_per_atom": 14, "magnetic_order": "none"}, "notes_on_the_results": {"notes": ["The plasma frequency is 4.36 eV in the ab plane and 2.15 along c, with a root mean square of 3.77. On their own k-mesh, these sums have 0.60 states per eV and atom at the Fermi level.", "The resistivity times λ is 12.5 × 10⁻¹⁶ Ω m² in the ab plane and 42.2 along c, with a harmonic mean of 16.3."]}, "run_times": {"this_property": ["r²SCAN single point with band energies (10 atoms, 196 k-points, bands at 40 k-points): 32 s on 4 vCPUs (AMD EPYC).", "r²SCAN single point with band energies, 4 runs (10 atoms, 196 k-points): from 13 s (bands at 228 k-points) to 43 s (bands at 320 k-points) on 16 vCPUs (AMD EPYC), summing to 1.9 min.", "BoltzTraP2, band interpolation and Boltzmann transport, 3 runs (10 atoms): from 4 s (8 bands, 40 irreducible k-points) to 10 s (9 bands, 105 irreducible k-points) on 4 vCPUs, summing to 21 s.", "Together these used 34 vCPU-minutes."]}}